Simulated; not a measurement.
{"formula": "La5In4Ga", "space_group": "P4/mmm", "property": "electric field gradients and quadrupole couplings", "method": {"name": "r²SCAN", "program": "dft", "known_error": "In our tests on 74 crystals, 83 quadrupole couplings of various elements lay typically 10% from the measured ones, and within 25% four times in five, though small ones can be far off."}, "notes": ["The gradients are for atoms at rest. Vzz is the tensor's principal value of largest size. A coupling is the size of eQVzz/h, for the isotope's tabulated quadrupole moment Q (Stone, IAEA, INDC(NDS)-0833, 2021). A site's number counts its element's sites in the structure's order.", "Spin–orbit coupling is left out, which can move the gradients at and beside In. In our tests it moved some heavy elements' by next to nothing, and Bi's in Bi₂Se₃ by over half."], "values": {"sites": {"La1": {"Vzz_1e21_V_per_m2": -1.28, "asymmetry": 0.0, "isotope": "139La", "quadrupole_coupling_size_MHz": 6.36, "highest_NQR_line_MHz": 1.36}, "La2": {"Vzz_1e21_V_per_m2": -1.15, "asymmetry": 0.0, "isotope": "139La", "quadrupole_coupling_size_MHz": 5.72, "highest_NQR_line_MHz": 1.23}, "La3": {"Vzz_1e21_V_per_m2": 1.48, "asymmetry": 0.0, "isotope": "139La", "quadrupole_coupling_size_MHz": 7.38, "highest_NQR_line_MHz": 1.58}, "In1": {"Vzz_1e21_V_per_m2": -1.98, "asymmetry": 0.0, "isotope": "115In", "quadrupole_coupling_size_MHz": 37.0, "highest_NQR_line_MHz": 6.17}, "In2": {"Vzz_1e21_V_per_m2": -0.47, "asymmetry": 0.0, "isotope": "115In", "quadrupole_coupling_size_MHz": 8.71, "highest_NQR_line_MHz": 1.45}, "Ga": {"Vzz_1e21_V_per_m2": 0.36, "asymmetry": 0.0, "Vzz_axis": "along c", "isotope": "69Ga", "quadrupole_coupling_size_MHz": 1.48, "highest_NQR_line_MHz": 0.74}}}, "structure": {"cell": {"a": 3.888, "c": 19.927}, "sites": [["La", "1a", 0, 0, 0], ["La", "2g", 0, 0, 0.205], ["La", "2g", 0, 0, 0.409], ["In", "2h", 0.5, 0.5, 0.1026], ["In", "2h", 0.5, 0.5, 0.3066], ["Ga", "1d", 0.5, 0.5, 0.5]], "relaxed_in": "r²SCAN", "starting_structure": "a calculated one from the Alexandria database"}, "ground_state": {"method": "r²SCAN", "program": "dft", "energy_above_hull_meV_per_atom": 32, "magnetic_order": "none"}, "notes_on_the_results": {"notes": ["By Löwdin's projections, Ga's p orbital along the axis of Vzz holds 0.72 electrons, and the two across it 0.71 each on average. These counts move charge from anions to cations, so they compare only between sites with like neighbours, and to about 0.03 electron. In our tests an imbalance of under 0.2 electron followed the gradient poorly.", "At La1, La2, La3, In1 and In2, a coarser mesh of k-points may change the gradient by up to a quarter, or by 0.04 × 10²¹ V/m² where it is small."]}, "run_times": {"this_property": ["r²SCAN single point with electric field gradients, 2 runs (10 atoms): 14 s (676 k-points) and 22 s (1,350 k-points) on 16 vCPUs (AMD EPYC).", "r²SCAN single point (10 atoms, 324 k-points): 41 s on 4 vCPUs (AMD EPYC).", "Together these used 12 vCPU-minutes."]}}